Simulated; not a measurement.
{"formula": "LaIr2Ga2", "space_group": "I4/mmm", "property": "surface energy and work function", "of": {"face": "(1 0 3)", "termination": "Ir, with Ga at 0.37 Å beneath it as cut"}, "method": {"name": "r²SCAN on a slab", "program": "dft", "known_error": "In our r²SCAN tests, work functions were 0.2 eV too low on average and up to 0.7 (37 faces of 16 crystals), and five elements' mean surface energies within 21% of measurement; compounds' are untested."}, "notes": ["The surface stress is rough: in our test on one face of a metal, it went from 0.8 to 1.9 N/m with the mesh and the thickness.", "The slab is bare and stoichiometric. A learned potential (PET-OMat) chose its cut and starting positions, from which r²SCAN relaxed it. A reconstruction may have been missed, and no other thickness was tried.", "The values leave out spin–orbit coupling."], "values": {"surface_energy_J_per_m2": 1.45, "work_function_eV": 4.16, "tensile_surface_stress_averaged_over_directions_N_per_m": -0.5, "outer_atoms_move_out_from_slab_middle_A": {"Ir": -0.4}}, "structure": {"cell": {"a": 4.305, "c": 10.161}, "sites": [["La", "2a", 0, 0, 0], ["Ir", "4d", 0, 0.5, 0.25], ["Ga", "4e", 0, 0, 0.3704]], "relaxed_in": "r²SCAN", "starting_structure": "a calculated one from the Alexandria database", "slab": {"atoms": 30, "thickness_A": 16.0, "surface_cell": {"a": 4.3, "b": 8.49, "gamma": 104.7}}}, "ground_state": {"method": "r²SCAN", "program": "dft", "energy_above_hull_meV_per_atom": 0, "magnetic_order": "none"}, "notes_on_the_results": {"notes": ["The cut breaks 17.0 La–Ir (3.33 Å), 11.3 La–Ga (3.32 Å), 5.7 Ir–Ga (2.48 Å), 5.7 Ir–Ir (3.04 Å) and 2.8 Ga–Ga (2.63 Å) bonds per nm², for the two new faces together."]}, "run_times": {"this_property": ["The learned potential PET-OMat, first guess at the structure, which DFT may not use (5 atoms): 16 s on 4 vCPUs (Intel Xeon).", "The learned potential PET-OMat, screening and relaxations of candidate slabs, 3 runs (at most 112 atoms): from 33 s (1 face) to 3.1 min (12 faces) on 16 vCPUs, summing to 4.3 min.", "r²SCAN relaxation in a fixed cell, 5 runs (cell with vacuum): from 21 s (20 atoms, 81 k-points, 6 steps) to 66 s (30 atoms, 45 k-points, 6 steps) on 16 vCPUs, summing to 3.4 min.", "r²SCAN single point, 4 runs: from 34 s (5 atoms, 13×13×13 k-mesh) to 2.7 min (5 atoms, 2,275 k-points) on 4 vCPUs (Intel Xeon), summing to 7.2 min.", "r²SCAN single point, 6 runs: from 24 s (10 atoms, 1,053 k-points) to 99 s (10 atoms, 1,190 k-points) on 16 vCPUs, summing to 6.0 min.", "Together these used 4.1 vCPU-hours.", "These runs were for 5 cuts of its faces together."]}}